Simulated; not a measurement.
{"formula": "Mn2FeAlC", "space_group": "P4/mmm", "property": "electric field gradients and quadrupole couplings", "method": {"name": "r²SCAN", "program": "dft", "known_error": "In our tests on 74 crystals, none a known magnet or with a U, 83 quadrupole couplings lay typically 10% from the measured ones, but small ones can be far off, and in four salts with nearly degenerate d orbitals Fe's Mössbauer splittings were mostly 1.6 to 3 times too large."}, "notes": ["The gradients are for atoms at rest. Vzz is the tensor's principal value of largest size. A coupling is the size of eQVzz/h, for the isotope's tabulated quadrupole moment Q (Stone, IAEA, INDC(NDS)-0833, 2021).", "The remaining notes are on the crystal's structure and ground state.", "r²SCAN puts the magnetic metals Cr, Fe and Co too low in energy beside many of their compounds, so one that has been made can seem unstable, most of all where that element is among its competing phases.", "r²SCAN can give a metal moments that are too large, or that the real one lacks, and can choose the wrong order."], "caution": "Some of these results are doubtful; see the notes after them.", "structure": {"cell": {"a": 3.975, "c": 3.778}, "sites": [["Mn", "2e", 0, 0.5, 0.5], ["Fe", "1a", 0, 0, 0], ["Al", "1c", 0.5, 0.5, 0], ["C", "1b", 0, 0, 0.5]], "relaxed_in": "r²SCAN", "starting_structure": "a calculated one from the Open Quantum Materials Database"}, "values": {"sites": {"Mn": {"Vzz_1e21_V_per_m2": -9.7, "asymmetry": 0.06, "isotope": "55Mn", "quadrupole_coupling_size_MHz": 77.4, "highest_NQR_line_MHz": 23.2}, "Fe": {"Vzz_1e21_V_per_m2": -7.61, "asymmetry": 0.13}, "Al": {"Vzz_1e21_V_per_m2": -0.44, "asymmetry": 0.02, "Vzz_axis": "at 34° to its shortest bond (to Mn)", "isotope": "27Al", "quadrupole_coupling_size_MHz": 1.56, "highest_NQR_line_MHz": 0.469}, "C": {"Vzz_1e21_V_per_m2": 0.61, "asymmetry": 0.85}}}, "ground_state": {"method": "r²SCAN", "program": "dft", "energy_above_hull_meV_per_atom": 38, "magnetic_order": "antiferromagnetic"}, "notes_on_the_results": {"notes": ["By Löwdin's projections, Al's p orbital along the axis of Vzz holds 0.91 electrons, and the two across it 0.90 each on average. These counts move charge from anions to cations, so they compare only between sites with like neighbours, and to about 0.03 electron. In our tests an imbalance of under 0.2 electron followed the gradient poorly.", "At Mn, Fe and C, a coarser mesh of k-points may change the gradient by up to a quarter, or by 0.04 × 10²¹ V/m² where it is small.", "The gradients are those of the magnetic state, whose order, uneven filling of the orbitals or slight distortion can give a site a gradient or an asymmetry that the structure's symmetry forbids. Where it makes a site's atoms differ, the largest is given. Vzz runs from −0.29 to +0.61 at C. An NQR line leaves out the hyperfine field of that order, which would split it.", "Where the asymmetry is near 1, Vzz's sign and axis say little.", "The remaining notes are on the crystal's structure and ground state.", "In its magnetic order, a distortion strains the crystal by up to 1.0% and shifts atoms by up to 0.07 Å, which is averaged out in the structure that is given."]}, "run_times": {"this_property": ["r²SCAN single point with electric field gradients, 2 runs (20 atoms, spin-polarised): 35 s (405 k-points) and 80 s (768 k-points) on 16 vCPUs (AMD EPYC).", "r²SCAN single point (20 atoms, 405 k-points, spin-polarised): 52 s on 16 vCPUs (AMD EPYC).", "Together these used 45 vCPU-minutes."]}}